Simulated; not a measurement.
{"formula": "CdGaWO5", "space_group": "C2/c", "property": "effective masses", "method": {"name": "r²SCAN+U without spin–orbit coupling or phonons, as the bare bands' conductivity masses, averaged over each edge's carriers at 300 K", "program": "The DFT code and BoltzTraP2 26.3.1", "known_error": "We have no test on magnets, whose masses depend strongly on the functional and the U."}, "notes": ["A carrier's mass is the harmonic mean over directions.", "The distance to the next band is the least at one k-point, among the states within 0.1 eV of the edge.", "A density-of-states mass is that of one band with both spins which would hold as many carriers.", "Spin–orbit coupling on its heavy atoms can change the masses markedly.", "The moments are held in their order, which a real crystal may have lost at 300 K. Another order, even of nearly the same energy, can halve or double a heavy mass.", "These masses can depend strongly on the U, and with the same U two codes differed by a quarter in one of our tests. Real carriers in such a crystal may hop as small polarons, which are left out.", "Coordinates of k are in the reciprocal axes of the conventional cell.", "The remaining notes are on the crystal's structure and ground state.", "The gap in r²SCAN+U may be too narrow, but a U on Mo or W can also open a gap in a crystal that is really a metal.", "The magnetic orders were compared without spin–orbit coupling, which is strong on W, and can change which is lowest.", "r²SCAN+U can choose the wrong magnetic order, or give one to a crystal that really has none.", "A U can give moments to a compound with one d electron that really has none, as it does the metal SrVO₃, and VO₂, whose ions really pair."], "caution": "The crystal's structure or ground state is in some doubt; see the notes after the results.", "values": {"electron_mass_mₑ": 0.46, "electron_masses_by_direction_mₑ": {"along b": 0.4, "at 13° from the normal to the bc plane": 0.46, "at 13° from c": 0.54}, "electron_density_of_states_mass_mₑ": 0.28, "effective_density_of_conduction_states_at_300_K_per_cm3": 3.8e+18, "conduction_bottom_at": "Γ", "distance_to_the_next_conduction_band_of_its_spin_eV": 0.9, "distance_to_the_conduction_bottom_of_the_other_spin_eV": 0.25, "hole_mass_mₑ": 1.9, "hole_masses_by_direction_mₑ": {"at 2° from c": 0.93, "along b": 2.6, "at 2° from the normal to the bc plane": 6.8}, "hole_density_of_states_mass_mₑ": 2.5, "effective_density_of_valence_states_at_300_K_per_cm3": 9.9e+19, "valence_top_at": "near k = (0.57, 0, −0.72)", "distance_to_the_next_valence_band_of_its_spin_eV": 0.32, "distance_to_the_valence_top_of_the_other_spin_eV": 1.96}, "structure": {"cell": {"a": 7.265, "b": 8.862, "c": 7.495, "beta": 117.92}, "sites": [["Cd", "4e", 0, 0.3172, 0.25], ["Ga", "4e", 0, 0.6705, 0.25], ["W", "4a", 0, 0, 0], ["O", "4e", 0, 0.0693, 0.25], ["O", "8f", 0.0419, 0.2222, 0.5647], ["O", "8f", 0.2043, 0.4751, 0.8763]], "relaxed_in": "r²SCAN+U (U = 3 eV on W)", "starting_structure": "a calculated one from the Alexandria database"}, "ground_state": {"method": "r²SCAN+U", "program": "dft", "energy_above_hull_meV_per_atom": 69, "magnetic_order": "ferromagnetic"}, "notes_on_the_results": {"notes": ["The remaining notes are on the crystal's structure and ground state.", "The lowest calculated mixture of competing phases rests on the fitted energy of W, with which that metal's compounds are usually off by 0.1 eV for each of its atoms, and seldom by over 0.3. Alloys and other metal-rich compounds of W are left out in r²SCAN+U, and one of them might lower the mixture."]}, "run_times": {"this_property": ["r²SCAN+U single point with band energies, 6 runs (16 atoms, 384 k-points, spin-polarised): from 40 s (bands at 1 k-point) to 80 s (bands at 294 k-points) on 16 vCPUs (Intel Xeon), summing to 5.9 min.", "BoltzTraP2, band interpolation and Boltzmann transport (16 atoms, 4 bands, 600 irreducible k-points): 7 s on 4 vCPUs (AMD EPYC).", "Together these used 95 vCPU-minutes."]}}